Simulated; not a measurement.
{"formula": "CuInGeSe4", "space_group": "I-4", "property": "point defect", "of": {"defect": "Nd on In's site"}, "method": {"name": "r²SCAN+rVV10 supercell at one k-point, searched from several starting structures in PBEsol, corrected for its size, and set against HSE06's band edges, with the 4f electrons of Nd held in the core, as many as Nd³⁺ has", "program": "VASP 6.6.1, with our DFT code for the band edges and the permittivity, and pydefect 0.10.1 for the correction", "known_error": "This sort of defect wasn't checked systematically, but donors' levels deeper than 0.1 eV were 0.4 eV from measured ones on average, and anion vacancies' 0.6 eV; any level at which the 4f shell of Nd gains or loses an electron is missing, and so is any charge that needs one; formation energies were 0.5 eV off for Schottky and Frenkel pairs, nearly all in halides, and a like calculation of neutral oxygen vacancies was 0.8 eV off."}, "notes": ["Charges from +2 to −2 were calculated, in a supercell of 56 atoms whose images lie 11.5 Å apart. There, at one mean-value k-point, away from Γ, VASP relaxed 15 defect structures with PBEsol, and then, with r²SCAN+rVV10, the best at each charge that the defect held. A relaxation stops, often at its first step in the second functional, once it is predicted to gain under 4 meV more in the first or 8 meV in the second, and that gain is counted. One that runs out of steps may have up to 50 meV left. The size correction (after Kumagai and Oba) uses a static permittivity of 10.7 to 11.8 by axis.", "The remaining notes are on the crystal's structure and ground state.", "r²SCAN+rVV10 puts Cu's and Ag's filled d levels too high, so such a compound's gap is typically 0.6 to 1.1 eV too narrow, and can close."], "caution": "Some of these results are doubtful; see the notes after them.", "values": {"host_band_gap_eV": 1.74, "stable_charges": [0, -2], "transition_levels": [{"charges": "0/-2", "above_valence_band_eV": 1.55, "below_conduction_band_eV": 0.19}], "formation_energy_with_fermi_level_at_valence_band_top_eV": {"0": 1.81, "-1": 3.54, "-2": 4.9}, "formation_energy_with_fermi_level_in_mid_gap_eV": 1.81, "growth_for_these_energies": {"favours_the_defect": "most", "chemical_potentials_from_elements_at_0_K_eV": {"Nd": -5.6, "In": -1.59}, "in_equilibrium_with": ["solid GeSe₂ from the Materials Project", "solid Cu₃GeSe₄ from OQMD", "solid InGeSe₃ from OQMD", "solid Nd₃CuGeSe₇ from the Materials Project"]}, "capture_of_a_carrier": {"charge_before": -2, "captures": "hole", "zero_phonon_line_eV": 1.36, "relaxation_energy_eV": 0.38, "mean_phonon_energy_meV": 14, "huang_rhys_factor": 26.2, "classical_barrier_to_nonradiative_capture_eV": 0.65, "emission_peak_if_radiative_eV": 0.99, "emission_width_at_300_K_eV": 0.33}}, "structure": {"cell": {"a": 5.744, "c": 10.655}, "sites": [["Cu", "2a", 0, 0, 0], ["In", "2b", 0, 0, 0.5], ["Ge", "2c", 0, 0.5, 0.25], ["Se", "8g", 0.2372, 0.232, 0.137]], "relaxed_in": "r²SCAN+rVV10", "starting_structure": "a calculated one from the Materials Project"}, "ground_state": {"method": "r²SCAN+rVV10", "program": "our DFT code", "energy_above_hull_meV_per_atom": 0, "magnetic_order": "none"}, "notes_on_the_results": {"notes": ["Aligned by the mean electrostatic potential, HSE06's valence-band top lies 0.46 eV below r²SCAN+rVV10's, and its conduction-band bottom 0.23 eV above r²SCAN+rVV10's, whose gap is 1.05 eV with the supercell's settings. Unless it is said below, a deep level stays put while those edges move, so its depth changes by that edge's shift.", "The level (0/−2) takes more than one electron at once (negative U), and there the charge −1 lies 0.18 eV higher.", "At a charge of 0, it has 4 Se at 2.83 Å, where In had 4 Se at 2.60 Å. At a charge of −2, it has 5 Se at 2.79 to 3.14 Å, 1 Cu at 3.12 Å and 1 Ge at 3.40 Å, where In had 4 Se at 2.60 Å, and lies 1.1 Å off the site, and 2 Se atoms have moved 0.6 to 0.7 Å towards the defect's site.", "At a charge of −2 the defect can capture a hole from the valence-band top, which frees 1.36 eV. The atoms then move, by 5.3 amu^½ Å in mass-weighted distance, and give 0.38 eV to phonons, so the emission peaks at 0.99 eV. By the forces that set off that motion, the phonons' mean energy is 14 meV, and so the Huang–Rhys factor is 26. That makes the band 0.17 eV wide at half its height in the cold, and 0.33 eV at 300 K. The two states' parabolas cross 0.65 eV up, which is the classical barrier to capture without light. Any error in HSE06's gap passes into these energies. This capture is at the level (−1/−2), 1.36 eV above the valence-band top and 0.37 eV below the conduction-band bottom. That isn't among the levels above, since the state at a charge of −1 misses being stable by 0.18 eV where it comes nearest. In that state, with one unpaired electron and 55% of the atoms' spin on one Ge and two Se, it has 6 Se at 2.80 to 3.39 Å, 1 Cu at 3.16 Å and 1 Ge at 3.38 Å, where In had 4 Se at 2.60 Å, and lies 1.1 Å off the site. Stiff modes rule the phonons' mean energy, so the Huang–Rhys factor is a lower bound. This isn't the light of a transition within Nd's own d or f shells, which wasn't calculated. In our tests in GaN, this method's emission peaks were 0.15 to 0.9 eV too low.", "The 4f electrons of Nd are held in the core, so any band edge, level or trapping that they would bring is left out. That near the conduction-band bottom, and at so high a charge, (0/−2) may not lie in the gap at all, given the error of the correction for the cell's size.", "The level (0/−2) lies inside r²SCAN's own conduction band, and would leave the gap if it moved with that edge to HSE06's. An electron that might trap itself beside it wasn't sought. Only the nearest neighbours are listed, so longer bonds may be left out.", "Another form of this crystal is 2 meV per atom lower, so this one may be unstable to a distortion that this supercell can't hold."]}, "run_times": {"this_property": ["Our DFT code, r²SCAN single point, 2 runs (7 atoms): 8 s (4×4×4 k-mesh) and 12 s (245 k-points) on 4 vCPUs (AMD EPYC).", "Our DFT code, r²SCAN single point with band energies, 3 runs (7 atoms): from 7 s (4×4×4 k-mesh, bands at 3 k-points) to 14 s (4×4×4 k-mesh, bands at 62 k-points) on 4 vCPUs (AMD EPYC), summing to 28 s.", "Our DFT code, HSE06 single point with band energies (7 atoms, 5×5×5 k-mesh, bands at 2 k-points): 84 s on 16 vCPUs (AMD EPYC).", "Our DFT code, r²SCAN DFPT Γ-point phonons, permittivity and Born charges with their ground state (7 atoms, 128 k-points, 9×9×9 k-mesh for the density and further k-points of its own for the field's response): 6.8 min on 4 vCPUs (Intel Xeon 6975P-C).", "pydefect, finite-size charge corrections, 16 runs: 2 to 3 s each on 4 vCPUs (AMD EPYC), summing to 40 s.", "Its runs, timed or not, include those on the perfect crystal, and any on an element, but not those behind its hull of competing phases."]}}